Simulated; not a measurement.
{"formula": "Cd2TeSe", "space_group": "P-4m2", "property": "point defect", "of": {"defect": "N on Te's site"}, "method": {"name": "r²SCAN+rVV10 supercell at one k-point, searched from several starting structures in PBEsol, corrected for its size, and set against HSE06's band edges", "program": "VASP 6.6.1, with our DFT code for the band edges and the permittivity, and pydefect 0.10.1 for the correction", "known_error": "Twenty-four acceptors' levels were 0.26 eV from measured ones on average, and mostly too deep; formation energies were 0.5 eV off for Schottky and Frenkel pairs, nearly all in halides, and a like calculation of neutral oxygen vacancies was 0.8 eV off."}, "notes": ["Charges from +1 to −1 were calculated, in a supercell of 48 atoms whose images lie 11.8 Å apart. There, at one mean-value k-point, away from Γ, VASP relaxed nine defect structures with PBEsol, and then, with r²SCAN+rVV10, the best at each charge that the defect held. A relaxation stops, often at its first step in the second functional, once it is predicted to gain under 4 meV more in the first or 8 meV in the second, and that gain is counted. One that runs out of steps may have up to 50 meV left. The size correction (after Kumagai and Oba) uses a static permittivity of 10.3 to 10.4 by axis.", "N₂ is taken as no richer than at 1000 K and 1 bar, and all else is at 0 K.", "Only the nearest neighbours are listed, so longer bonds may be left out.", "The remaining notes are on the crystal's structure and ground state.", "Without spin–orbit coupling, a narrow gap in r²SCAN+rVV10 of a compound of Sb, Te, Hg or Tl can be too wide as well as too narrow.", "With spin–orbit coupling a gap in r²SCAN+rVV10 is usually too narrow, so it needn't be nearer the real one than the gap without."], "values": {"host_band_gap_eV": 1.35, "stable_charges": [0, -1], "transition_levels": [{"charges": "0/-1", "above_valence_band_eV": 0.06, "below_conduction_band_eV": 1.29, "kind": "shallow acceptor"}], "formation_energy_with_fermi_level_at_valence_band_top_eV": {"+1": 3.98, "0": 3.47, "-1": 3.53}, "formation_energy_with_fermi_level_in_mid_gap_eV": 2.85, "growth_for_these_energies": {"favours_the_defect": "most", "chemical_potentials_from_elements_at_0_K_eV": {"N": -1.03, "Te": -1.03}, "in_equilibrium_with": ["the phases into which the crystal would decompose, in its place", "elemental Cd", "N₂ gas at 1000 K and 1 bar", "solid CdTe from the Materials Project"]}}, "structure": {"cell": {"a": 4.47, "c": 6.284}, "sites": [["Cd", "2g", 0, 0.5, 0.2679], ["Te", "1a", 0, 0, 0], ["Se", "1c", 0.5, 0.5, 0.5]], "relaxed_in": "r²SCAN+rVV10", "starting_structure": "a calculated one from the Materials Project"}, "ground_state": {"method": "r²SCAN+rVV10", "program": "our DFT code", "energy_above_hull_meV_per_atom": 15, "magnetic_order": "none"}, "notes_on_the_results": {"notes": ["Aligned by the mean electrostatic potential, HSE06's valence-band top lies 0.23 eV below r²SCAN+rVV10's, and its conduction-band bottom 0.22 eV above r²SCAN+rVV10's, whose gap is 0.91 eV with the supercell's settings. These values leave out spin–orbit coupling, which narrows the ground state's gap by 0.22 eV. Unless it is said below, a deep level stays put while those edges move, so its depth changes by that edge's shift.", "The level (0/−1) is shallow: no deeper state of its hole was found by a search that began in PBEsol, and a hydrogen-like model with a calculated band mass of 0.47 free-electron masses binds it by roughly 0.06 eV. No positive state was found to be stable in the gap (though the crossing (+1/−1) lies only 0.23 eV inside the valence band).", "At a charge of −1, it has 4 Cd at 2.19 Å, where Te had 4 Cd at 2.80 Å.", "At a charge of +1 it or the atoms near it can rearrange, but the best such structure that was found misses being stable by 0.51 eV where it comes nearest: it has 4 Cd at 2.17 Å, where Te had 4 Cd at 2.80 Å, and 2 Se atoms have moved 1.1 Å towards the defect's site, and two Se have formed a bond of 2.45 Å.", "These energies put the crystal 15 meV per atom above its competing phases of other formulas, which is within the functional's error, so it is taken as level with them, which narrows the chemical potentials' range or fixes them."]}, "run_times": {"this_property": ["Our DFT code, r²SCAN single point, 2 runs (4 atoms): 7 s (72 k-points) and 9 s (294 k-points) on 4 vCPUs (AMD EPYC).", "Our DFT code, r²SCAN single point with band energies, 3 runs (4 atoms, 245 k-points): from 7 s (bands at 3 k-points) to 16 s (bands at 100 k-points) on 4 vCPUs (AMD EPYC), summing to 33 s.", "Our DFT code, HSE06 single point (4 atoms, 108 k-points): 19 s on 16 vCPUs (AMD EPYC).", "Our DFT code, r²SCAN DFPT Γ-point phonons, permittivity and Born charges with their ground state (4 atoms, 245 k-points, 1,296-point k-mesh for the density and further k-points of its own for the field's response): 25 s on 16 vCPUs (AMD EPYC).", "pydefect, finite-size charge corrections, 8 runs: 2 to 3 s each on 4 vCPUs (AMD EPYC), summing to 17 s.", "Its runs, timed or not, include those on the perfect crystal, and any on an element, but not those behind its hull of competing phases."]}}